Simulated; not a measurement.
{"formula": "Ba3Ag2Zn", "space_group": "P4/mmm", "property": "orbital make-up of the electronic states", "method": {"name": "r²SCAN, with Löwdin's projections of the states", "program": "our DFT code", "known_error": "In our tests on 61 crystals, our DFT code and VASP agreed within 0.05 eV on a centre and 1 point on a share nine times in ten, but another choice of orbitals often changes a share by 10 to 60% of itself, and typically moves a centre by 0.1 eV, or by 0.3 for an early metal's d and 0.7 for a metal's p."}, "notes": ["Our DFT code projects the states on free atoms' orbitals, made orthogonal by Löwdin's method, and our own script averages over energy, so counts and shares are approximate.", "A shell's centre is the mean energy of the middle 80% of its filled states, over all its element's atoms, and its marks are the means around their 10% and 90% points. Its count includes its share of the bonds, so a formally empty shell has one too.", "In our tests against measurement (in arXiv:1505.05245 and arXiv:2007.11150), r²SCAN put the d states of Zn and Cd 1.6 to 3.2 eV too high.", "Energies are from the Fermi level, and states are counted down to −12 eV, or −17 for Ba 5p and Zn 3d. A shell may have gaps between its marks, so its centre is a mean and needn't be a level. Weight in a distant band can pull a mark far out, and the centre too.", "Densities of states are of both spins, and are converged to about 5%, except beside narrow peaks and in dips. Those at the Fermi level are averaged over about 0.1 eV, so beside a steep edge they take in its tail.", "The rest of the states lies in shells that aren't named, such as most elements' outer s, or in no orbital, as between the atoms. Most metals' empty p shells aren't projected on, so their neighbours' counts and shares take in part of that weight.", "The empty d shell of Ba is projected on for the shares, and not for the counts.", "The d shell of Ba is wide enough to take in part of the neighbours' states, so its weight at the Fermi level can be too high.", "These states are calculated without spin–orbit coupling, which would split Ba 5p."], "values": {"filled_shells": {"Ba 5p": {"electrons_per_atom": 6.0, "centre_eV": -14.29, "lower_mark_eV": -14.6, "upper_mark_eV": -14.0}, "Ag 4d": {"electrons_per_atom": 9.9, "centre_eV": -4.84, "lower_mark_eV": -5.0, "upper_mark_eV": -4.7}, "Zn 3d": {"electrons_per_atom": 10.0, "centre_eV": -7.15, "lower_mark_eV": -7.2, "upper_mark_eV": -7.1}}, "states_at_the_fermi_level_per_eV_per_atom": 0.92, "mean_states_per_eV_per_atom_in_ranges_from_the_fermi_level": {"−1.5 to 0 eV": 0.44, "−0.3 to 0 eV": 0.95, "0 to 0.3 eV": 0.9, "0 to 1.5 eV": 0.9}, "shares_at_the_fermi_level_percent": {"Ba 5d": 66, "Ag 4d": 1, "the rest": 33}, "states_at_the_fermi_level_per_eV_per_atom_of_its_element": {"Ba 5d": 1.21, "Ag 4d": 0.037, "Zn 3d": 0.007}}, "structure": {"cell": {"a": 4.062, "c": 12.399}, "sites": [["Ba", "1a", 0, 0, 0], ["Ba", "2g", 0, 0, 0.3363], ["Ag", "2h", 0.5, 0.5, 0.1666], ["Zn", "1d", 0.5, 0.5, 0.5]], "relaxed_in": "r²SCAN", "starting_structure": "a guess, made by putting other elements into a structure that a learned potential had relaxed, and scaling its cell"}, "ground_state": {"method": "r²SCAN", "program": "our DFT code", "energy_above_hull_meV_per_atom": 41, "magnetic_order": "none"}, "notes_on_the_results": {"notes": ["Within 1.5 eV of the Fermi level the density of states, per eV and atom and averaged over about 0.1 eV, is highest (1.43) at +1.25 eV. It stays above half of that from +0.78 to +1.43 eV. Within 1.5 eV of the Fermi level it is lowest (0.048) at the lower end of that range.", "The remaining notes are on the crystal's structure and ground state.", "Another structure of this formula, one from Alexandria in space group Pnma, lies 14 meV per atom below the crystal."]}, "run_times": {"this_property": ["Our DFT code, r²SCAN single point with density of states, 2 runs (6 atoms, 243 k-points, 1,536-point k-mesh for the density of states): 55 s to 1.8 min each on 4 vCPUs (Intel Xeon).", "Of these, the runs added for the analysis of the shells (methods run: r²SCAN) used 3.7 vCPU-minutes.", "Of these, the runs added for the analysis of the Fermi level (methods run: r²SCAN) used 7.0 vCPU-minutes.", "A calculation may also rest on runs that weren't added for it."]}}